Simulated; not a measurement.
{"formula": "MgFe2O4", "space_group": "Cmcm", "property": "Bader charges", "method": {"name": "r²SCAN+U (U = 2.5 eV on Fe), with Bader's analysis of the density", "program": "our DFT code", "known_error": "In our tests on over 100 crystals, our DFT code's and VASP's mean charges of an element differed by 0.01 e in the median, and by about 0.3 e at most, in perchlorates, where our DFT code's match a calculation with all the electrons."}, "notes": ["Sites are numbered by element in the order of the structure's list, and are given only where an element's atoms differ by 0.05 e or more.", "A Bader charge is not an oxidation state: in a salt it's usually smaller, and in an alloy it also counts how the atoms share the space.", "Our own script averages the atoms' charges, and gives any maximum of the density on a bond between two like atoms of a non-metal or metalloid to those atoms.", "The remaining notes are on the crystal's structure and ground state.", "In our tests on oxides, the gap in r²SCAN with a U missed measured ones by 0.5 eV on average, and was about as often too wide as too narrow.", "r²SCAN+U can choose the wrong magnetic order, or give one to a crystal that really has none."], "values": {"mean_charges_e": {"Mg": 1.77, "Fe": 1.89, "O": -1.39}, "charges_of_unlike_sites_e": {"O1": -1.35, "O2": -1.41, "O3": -1.39}, "mean_basin_volumes_Å3": {"Mg": 4.8, "Fe": 7.4, "O": 12.1}}, "structure": {"cell": {"a": 2.89, "b": 9.626, "c": 9.823}, "sites": [["Mg", "4c", 0, 0.1142, 0.25], ["Fe", "8f", 0, 0.368, 0.0754], ["O", "4a", 0, 0, 0], ["O", "4c", 0, 0.4627, 0.25], ["O", "8f", 0, 0.2735, 0.6158]], "relaxed_in": "r²SCAN+U (U = 2.5 eV on Fe)", "starting_structure": "a calculated one from the Open Quantum Materials Database"}, "ground_state": {"method": "r²SCAN+U", "program": "our DFT code", "energy_above_hull_meV_per_atom": 100, "magnetic_order": "antiferromagnetic"}, "notes_on_the_results": {"notes": ["The remaining notes are on the crystal's structure and ground state.", "The crystal lies 100 meV per atom above another structure of this formula, one from the Materials Project in space group P4_122."]}, "run_times": {"this_property": ["Our DFT code, r²SCAN+U single point with Bader charges (28 atoms, 160 k-points, spin-polarised): 34 s on 16 vCPUs (AMD EPYC)."]}}